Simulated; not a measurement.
{"formula": "CuHgH2F6", "space_group": "P2_1/c", "property": "refractive index and optical absorption", "method": {"name": "r²SCAN by independent particles, moved to HSE06's gap, without excitons, local fields, phonons or spin–orbit coupling", "program": "dft", "known_error": "We have no test on magnets, and in our tests on 54 other crystals with direct gaps over 1.2 eV, it missed the refractive index measured below the gap by 3% on average."}, "notes": ["The onsets share the error of HSE06's gap. In our tests on 44 magnetic insulators of 3d metals, HSE06 missed the measured gap, mostly an edge of absorption, by 0.7 eV on average, and was usually too wide.", "Coordinates of k are in the reciprocal axes of the conventional cell.", "The remaining notes are on the crystal's structure and ground state.", "r²SCAN can choose the wrong magnetic order, or give one to a crystal that really has none."], "caution": "Some of these results are doubtful; see the notes after them.", "values": {"refractive_index_at_long_wavelengths": 1.51, "electronic_permittivity": 2.29, "refractive_index_at_589_nm": 1.53, "refractive_index_at_589_nm_by_polarisation": {"along b": 1.47, "along a": 1.49, "perpendicular to the ab plane": 1.62}, "birefringence_at_long_wavelengths": 0.139, "birefringence_at_589_nm": 0.147, "abbe_number": 53, "onset_of_direct_absorption_at_1_per_μm_eV": 5.02, "onset_above_band_gap_eV": 0.84, "onset_of_direct_absorption_at_10_per_μm_eV": 6.28, "direct_absorption_at_589_nm_per_μm": 0, "efficiency_of_an_ideal_solar_cell_0.5_μm_thick_by_direct_absorption_percent": 0.0}, "structure": {"cell": {"a": 5.393, "b": 6.032, "c": 8.782, "beta": 121.93}, "sites": [["Cu", "2a", 0, 0, 0], ["Hg", "2d", 0.5, 0, 0.5], ["H", "4e", 0.0995, 0.1484, 0.7497], ["F", "4e", 0.0152, 0.659, 0.8893], ["F", "4e", 0.2289, 0.1431, 0.919], ["F", "4e", 0.3479, 0.559, 0.7256]], "relaxed_in": "r²SCAN", "starting_structure": "a calculated one from the Alexandria database"}, "ground_state": {"method": "r²SCAN", "program": "dft", "energy_above_hull_meV_per_atom": 41, "magnetic_order": "antiferromagnetic", "kind_of_order_is_decided_in_this_method": false}, "notes_on_the_results": {"notes": ["Every transition is moved up by 2.76 eV, which makes the least direct gap 4.32 eV, as in HSE06. The band gap in HSE06 is 4.18 eV, and without phonons nothing is absorbed between the two.", "The transition across r²SCAN's least direct gap, at a point near k = (0.29, 0.25, −0.33), is forbidden or nearly so: its Kane energy 2|p|²/m is under 0.01 eV. No transition at that point up to 3.0 eV higher has a mean Kane energy of 1 eV.", "Direct absorption that is under 1 per μm, but can still matter in a thick piece, begins at the least direct gap of 4.32 eV.", "Some polarisation reaches 1 per μm at 4.36 eV, but from 4.40 to 5.01 eV none does, and only at 5.09 eV do they all. The first polarisation lies along a and the last nearly perpendicular to the ab plane, 88° apart. In between, the strongest absorption falls back to 0.00 per μm, at 4.64 eV.", "Up to 11 eV, the mean ε₂, smoothed by 0.1 eV, has 5 peaks, of which the lowest in energy and the most prominent are 0.28 at 5.3 eV, 0.80 at 6.4 eV, 1.2 at 7.1 eV and 1.4 at 9.0 eV.", "The shift exceeds the gap that it corrects, so the strength of the absorption near the edge is uncertain. Where that absorption is strong, the index is uncertain too, even at long wavelengths. In a magnet one shift for all transitions is crude, and those within an ion's own shell, which colour many such crystals, are missing. If p, d or f levels of Hg form a band edge, spin–orbit coupling mixes them, which can brighten a weak or forbidden transition, though not one that parity forbids, and can shrink the spread between polarisations.", "A weaker band lies below the main absorption, and the onset at 1 per μm may be either's.", "The remaining notes are on the crystal's structure and ground state.", "The magnetic order is undecided, since the lowest states are too close to rank with confidence.", "The gap depends on the order: in r²SCAN and on the same k-points, another state, with a net moment of 1.0 μB per formula unit, has a gap that is 0.14 eV narrower.", "Without a U, the gap in r²SCAN of a compound with moments on an open d shell can be several times too narrow."]}, "run_times": {"this_property": ["HSE06 single point with band energies (20 atoms, 36 k-points, bands at 9 k-points, spin-polarised): 94 s on 16 vCPUs (Intel Xeon).", "r²SCAN single point with independent-particle optics (20 atoms, 160 k-points, 80-point k-mesh for the optics, 138 bands, k·p interpolation between the k-points, spin-polarised): 2.1 min on 16 vCPUs (Intel Xeon).", "r²SCAN single point with independent-particle optics (20 atoms, 160 k-points, 1 k-point for the optics, 28 empty bands, spin-polarised): 74 s on 16 vCPUs (Intel Xeon).", "Together these used 79 vCPU-minutes."]}}